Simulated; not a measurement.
{"formula": "V4InGeC2", "space_group": "P-6m2", "property": "relaxed structure and formation energy", "method": {"name": "r²SCAN", "program": "dft", "known_error": "On alloys and other crystals with few anions or none in our tests, it missed measured formation enthalpies by 0.05 eV per atom and volumes by 1.5% on average. Its competing phases and elements may have used any of our builds. Put on one zero, their energies agreed within 0.13 meV per atom in nine of ten, but about one magnetic run in fifty ended in another state."}, "notes": ["A learned potential took the relaxation's first steps, and DFT finished it. No distortion of lower symmetry was looked for, except any that an order of spins or orbitals brings, so the crystal may be unstable against one.", "The hull is built from a list of measured and predicted phases of these elements, in the same method. Most of those were relaxed by a learned potential and then loosely by DFT, which in a few left the potential's cell as it was.", "In our tests the cohesive energies of 22 transition metals missed by 0.4 eV per atom on average, and a compound carries its elements' errors in proportion.", "The states at the Fermi level are averaged over about 0.1 eV.", "A label such as V1 counts that element's sites, in the structure's order.", "Our list of phases has no other structure of this formula, so none was compared."], "values": {"formation_energy_eV_per_atom": -0.487, "energy_above_hull_meV_per_atom": 23, "cohesive_energy_eV_per_atom": 5.51, "band_gap_eV": 0.0, "states_at_fermi_level_per_eV_per_atom": 0.52, "unenhanced_sommerfeld_coefficient_mJ_per_K2_per_mol_of_atoms": 1.22, "density_g_per_cm3": 6.91, "volume_Å3_per_atom": 12.48, "magnetic_order": "none", "dimensions_of_bonding": 3, "is_polar": false, "nearest_neighbours_Å": {"V–C": 2.02, "V–Ge": 2.6, "V–In": 2.9}, "neighbours": {"V1": "3 C at 2.04 Å, 3 Ge at 2.60 Å and 9 V (3 at 2.74 and 6 at 3.00 Å)", "V2": "3 C at 2.02 Å, 9 V (3 at 2.74 and 6 at 3.00 Å) and 3 In at 2.90 Å", "In": "6 V at 2.90 Å and 6 In at 3.00 Å [anticuboctahedron]", "Ge": "6 V at 2.60 Å and 6 Ge at 3.00 Å [distorted anticuboctahedron]", "C": "6 V (3 at 2.02 and 3 at 2.04 Å) [CV₆ octahedron, angles 85 to 96°]"}, "lowest_mixture_of_other_formulas": [{"formula": "V6C5", "space_group": "P3_112", "share_of_atoms": 0.504, "formation_energy_eV_per_atom": -0.662, "structure_is_from": "the Materials Project"}, {"formula": "V10Ge6C", "space_group": "P-31m", "share_of_atoms": 0.354, "formation_energy_eV_per_atom": -0.481, "structure_is_by_analogy": true}, {"formula": "In", "share_of_atoms": 0.083}, {"formula": "V2In5", "space_group": "P4/mbm", "share_of_atoms": 0.058, "formation_energy_eV_per_atom": -0.106, "structure_is_by_analogy": true}], "energy_above_that_mixture_meV_per_atom": 23}, "structure": {"cell": {"a": 3.004, "c": 12.773}, "sites": [["V", "2g", 0, 0, 0.3481], ["V", "2h", "1/3", "2/3", 0.1824], ["In", "1a", 0, 0, 0], ["Ge", "1d", "1/3", "2/3", 0.5], ["C", "2i", "2/3", "1/3", 0.2633]], "relaxed_in": "r²SCAN", "before_relaxation": {"source": "a calculated one, made by putting other elements into a structure from the Materials Project or the Crystallography Open Database and relaxing it with the learned potential PET-OMat", "space_group": "P-6m2", "cell": {"a": 3.014, "c": 12.89}, "sites": [["V", "2g", 0, 0, 0.348], ["V", "2h", "1/3", "2/3", 0.1823], ["In", "1a", 0, 0, 0], ["Ge", "1d", "1/3", "2/3", 0.5], ["C", "2i", "2/3", "1/3", 0.2634]]}}, "notes_on_the_results": {"notes": ["Through its 3 C, each V shares edges with 3 V, and corners with 9 V (V–C–V 95 to 179°). That count leaves out In and Ge.", "The formation energy is relative to bcc V, tetragonal In, diamond Ge and graphite.", "No lower state came from starting with parallel or opposed spins."]}, "run_times": {"relaxation_and_ground_state": ["r²SCAN single point, 10 runs (8 atoms): from 7 s (432 k-points, light settings) to 25 s (432 k-points, spin-polarised, light settings) on 4 vCPUs (AMD EPYC), summing to 2.3 min.", "r²SCAN single point, 2 runs (16 atoms, 288 k-points, spin-polarised, light settings): 17 to 19 s each on 16 vCPUs (AMD EPYC).", "r²SCAN relaxation (8 atoms, 441 k-points, 5 steps): 16 s on 4 vCPUs (AMD EPYC).", "r²SCAN relaxation (8 atoms, 1,024 k-points, 4 steps): 10 s on 16 vCPUs (AMD EPYC).", "r²SCAN single point with band energies (8 atoms, 507 k-points, bands at 216 k-points): 20 s on 4 vCPUs (AMD EPYC).", "Together these used 24 vCPU-minutes."]}}